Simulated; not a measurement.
{"formula": "Sc2Zn3Al", "space_group": "P6_3/mmc", "property": "relaxed structure and formation energy", "method": {"name": "r²SCAN", "program": "dft", "known_error": "On alloys and other crystals with few anions or none in our tests, it missed measured formation enthalpies by 0.05 eV per atom and volumes by 1.5% on average. Its competing phases and elements may have used any of our builds. Put on one zero, their energies agreed within 0.13 meV per atom in nine of ten, but about one magnetic run in fifty ended in another state."}, "notes": ["A learned potential took the relaxation's first steps, and DFT finished it. No distortion of lower symmetry was looked for, except any that an order of spins or orbitals brings, so the crystal may be unstable against one.", "The hull is built from a list of measured and predicted phases of these elements, in the same method. Most of those were relaxed by a learned potential and then loosely by DFT, which in a few left the potential's cell as it was.", "In our tests the cohesive energies of 22 transition metals missed by 0.4 eV per atom on average, and a compound carries its elements' errors in proportion.", "The states at the Fermi level are averaged over about 0.1 eV.", "The formation energy is relative to hcp Sc (ferromagnetic in r²SCAN, unlike the real metal; the moments lower that metal by about 40 meV per Sc atom), hcp Zn and fcc Al."], "caution": "Some of these results are doubtful; see the notes after them.", "structure": {"cell": {"a": 5.264, "c": 8.417}, "sites": [["Sc", "4f", "1/3", "2/3", 0.0624], ["Zn", "6h", 0.8268, 0.6536, 0.25], ["Al", "2a", 0, 0, 0]], "relaxed_in": "r²SCAN", "before_relaxation": {"source": "a guess, made by putting other elements into another crystal's structure, and relaxing or resizing it with learned potentials", "space_group": "P6_3/mmc", "cell": {"a": 5.243, "c": 8.367}, "sites": [["Sc", "4f", "1/3", "2/3", 0.0617], ["Zn", "6h", 0.8278, 0.6556, 0.25], ["Al", "2a", 0, 0, 0]]}}, "values": {"formation_energy_eV_per_atom": -0.439, "energy_above_hull_meV_per_atom": 9, "cohesive_energy_eV_per_atom": 3.12, "band_gap_eV": 0.0, "states_at_fermi_level_per_eV_per_atom": 0.67, "unenhanced_sommerfeld_coefficient_mJ_per_K2_per_mol_of_atoms": 1.59, "density_g_per_cm3": 5.15, "volume_Å3_per_atom": 16.83, "magnetic_order": "ferromagnetic", "kind_of_order_is_decided_in_this_method": false, "net_moment_μB_per_formula_unit": 0.52, "dimensions_of_bonding": 3, "is_polar": false, "nearest_neighbours_Å": {"Zn–Zn": 2.53, "Zn–Al": 2.63, "Sc–Zn": 3.01}, "neighbours": {"Sc": "9 Zn (3 at 3.01 and 6 at 3.07 Å), 3 Al at 3.08 Å and 4 Sc (1 at 3.16 and 3 at 3.22 Å)", "Zn": "4 Zn (2 at 2.53 and 2 at 2.74 Å), 2 Al at 2.63 Å and 6 Sc (2 at 3.01 and 4 at 3.07 Å) [icosahedron]", "Al": "6 Zn at 2.63 Å and 6 Sc at 3.08 Å [icosahedron]"}, "lowest_mixture_of_other_formulas": [{"formula": "ScZn2", "space_group": "P6/mmm", "share_of_atoms": 0.5, "formation_energy_eV_per_atom": -0.407, "structure_is_by_analogy": true}, {"formula": "ScZnAl", "space_group": "P6_3mc", "share_of_atoms": 0.5, "formation_energy_eV_per_atom": -0.489, "structure_is_from": "our own calculations"}], "energy_above_that_mixture_meV_per_atom": 9}, "notes_on_the_results": {"notes": ["Learned potentials relaxed some other structures of this formula and put them higher, and DFT didn't calculate them, so one may still be lower. The nearest is in space group Fmmm, and is estimated to lie about 5 meV per atom higher.", "The relaxed crystal is itself among the listed phases, one built by analogy with a form of Sc₂Ni₃Al.", "The magnetic order is undecided, since the lowest states are too close to rank with confidence. DFT often gives a metal weak moments that the real one lacks, so this one's may not be real."]}, "run_times": {"relaxation_and_ground_state": ["The learned potential PET-MAD, first guess at the structure, which DFT may not use (12 atoms): 9 s on 4 vCPUs (Intel Xeon).", "r²SCAN single point, 8 runs (12 atoms): from 8 s (240 k-points, light settings) to 45 s (245 k-points, spin-polarised, light settings) on 4 vCPUs (AMD EPYC), summing to 2.9 min.", "r²SCAN single point, 3 runs (spin-polarised): from 10 s to 20 s (both of those: 24 atoms, 120 k-points, light settings) on 16 vCPUs (AMD EPYC), summing to 45 s.", "r²SCAN relaxation, 2 runs (12 atoms): 9 s (245 k-points, 5 steps) and 26 s (600 k-points, spin-polarised, 4 steps) on 16 vCPUs (AMD EPYC).", "r²SCAN single point with band energies (12 atoms, 600 k-points, bands at 125 k-points, spin-polarised): 22 s on 16 vCPUs (AMD EPYC).", "Together these used 40 vCPU-minutes."]}}